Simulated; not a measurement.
{"fragment": "N2H4", "formula": "H4N2", "covered_by": "O*, 12 in the cell, or 10.7 a nm²", "face": "Mo(110)", "about": "Part of a network of reactions for the thermal atomic layer deposition of Mo on itself. The slab was cut from the crystal at rev-vdW-DF2's lattice (a = 3.149 Å), and is 6.7 Å thick, with its lowest 50% of atoms held. In rev-vdW-DF2's tests of this slab with Cl, CO and an adatom, a finer k-mesh than the energies' moved an energy of adsorption by up to 0.03 eV (1.5%), a wider cell (where the site was the same) by 0.02 eV (0.8%), and more held layers by 0.02 eV (0.9%), where the percentages are of those energies' mean size. ", "method": "Plane-wave PAW DFT in our DFT code. rev-vdW-DF2 made the structures and vibrations, from starts that learned potentials proposed, and r²SCAN+rVV10, optB88-vdW and RPBE are single points on those structures. optB88-vdW is close kin to rev-vdW-DF2, so their agreement shows little. RPBE has no dispersion, so it binds large fragments too weakly, to the slab and to each other. A star marks what is adsorbed. Energies are electronic, with no zero-point energy unless they say so. PET-MAD ran with D3 dispersion. The slab is Mo64, with its lowest 32 atoms held, in a cell of 1.12 nm² by 22.5 Å, with a dipole correction. Its k-mesh is 2×2 shifted for structures and 3×3 for energies, which are extrapolated from a Gaussian smearing of 0.2 eV. Each energy had a search for lower electronic states. rev-vdW-DF2's also tested for a magnet, and the other methods have spin only where it found one. In a bond or a structure the slab's atoms are marked (s) and the layer's (l), and z is from the slab's highest atom under the layer alone. Atoms count as bonded within 1.22 times the sum of their covalent radii plus 0.1 Å, and hollows of different stacking aren't told apart. Wavenumbers are with the slab held still, so by the reduced mass the stretch of a bond to one of its atoms is too low, by up to about half where that atom is much the lighter. The layer is held still too, so the stretch of a heavy atom's bond to one of its light atoms can be several times too low. The layer's copies are spectators, and whatever the equation names is added to them. Every structure has that same count, which stay whole on the slab but are arranged anew, and its energy is taken against the layer alone, as its own search arranged it, which needn't be the lowest way. What is added can squeeze the spectators into the rest of a small cell, which can cost more than on a wide face at this coverage. Only a metal atom that is added, bare or in a complex, may bond to spectators, and not if one of its ligands is their like. Any other bond to one counts as another species, and so as another step. Whether such a layer would form, or last at a process's temperature, isn't tested here.", "the_layer_alone_in_rev-vdW-DF2": {"copies_by_their_bonds": {"O to 3 Mo": 11, "O to 4 Mo": 1}}, "known_errors": ["Against 9 binding energies of H, O and small molecules on Ru, Rh and Ir, derived from measurements, the mean absolute error was 0.33 eV (29% of the mean size) in rev-vdW-DF2, 0.49 (43%) in r²SCAN+rVV10, 0.33 (29%) in optB88-vdW and 0.29 (25%) in RPBE. In rev-vdW-DF2, all of them were too strong. RPBE's error is mostly that of NH₃ and two alkanes, which it binds too weakly or not at all. In rev-vdW-DF2, 7 differences between them of over 0.2 eV (0.61 on average) were 25% off, and 100% had the right sign. So rev-vdW-DF2 missed our pass mark (0.2 eV and 25%, with differences under 50% off and 85% right in sign). Trends between faces are barely tested. No measured case had a halogen, a precursor or a large ligand, or was on Mo or a compound.", "That check is of clean faces. Among spectators only two values were checked, water's binding among O on Ru and CO's barrier to burning among O on Rh (with 0.44 of a layer, against the measured 0.5), and the mean absolute error was 0.18 eV (20% of the mean size) in rev-vdW-DF2, 0.33 (37%) in r²SCAN+rVV10, 0.18 (21%) in optB88-vdW and 0.27 (30%) in RPBE. These are too few for a pass.", "A lower arrangement may exist. A fragment that is no step's reactant has seldom had such a start.", "Of 161 random states and tops on covered faces, a search twice as long from another seed found one lower by over 0.1 eV for 29 (18%), by 1.12 eV at most, and only a higher one for 25. It found one for 1 of the 2 that had none.", "In 14 random cases with no spin in the narrower cells, VASP's r²SCAN+rVV10 gave the saddles' heights over their two ends within 0.008 eV of this program's on average (1.0% of their mean size), and 0.04 eV at worst."], "search": "The learned potential PET-MAD relaxed 72 starts, and then 32 changes to the lowest. Another learned potential relaxed the lowest again. DFT relaxed 5 of the proposed structures.", "reaction": "N2H4(g) → N2H4*", "its_energy_eV": {"covered": {"rev-vdW-DF2": -1.96, "r²SCAN+rVV10": -2.12, "optB88-vdW": -1.96, "RPBE": -0.94, "range": "1.18 eV, 68% of their mean size (0.16 eV without RPBE)", "signs": "agree"}, "clean": {"rev-vdW-DF2": -1.73, "r²SCAN+rVV10": -1.88, "optB88-vdW": -1.71, "RPBE": -0.91}}, "rise_from_the_clean_face_eV": {"rev-vdW-DF2": -0.23, "r²SCAN+rVV10": -0.24, "optB88-vdW": -0.25, "RPBE": -0.03, "range": "0.22 eV, 117% of their mean size (0.02 eV without RPBE)", "signs": "too near zero to tell"}, "in_rev-vdW-DF2": {"bonded": "N to 1 Mo (×2)", "bonded_on_the_clean_face": "N to 1 Mo (×2)", "bonds_to_the_slab_Å": {"N1–Mo(s)": [2.31], "N4–Mo(s)": [2.29]}, "own_bonds_Å": {"N1–H2": 1.03, "N1–H3": 1.03, "N1–N4": 1.46, "N4–H5": 1.03, "N4–H6": 1.03}, "bader_charge_e": 0.26, "bader_charges_e": {"N1": -0.72, "H2": 0.41, "H3": 0.43, "N4": -0.7, "H5": 0.43, "H6": 0.41}, "work_function_eV": {"the_layer_alone": 5.94, "with_it": 4.71}, "wavenumbers_cm-1": "124 186 200 311 407 524 588 941 1083 1127 1144 1358 1537 1560 3266 3279 3352 3388", "to_the_nearest_spectators_Å": ["H3–O(l) 2.13", "H5–O(l) 2.42", "N4–O(l) 2.57"], "structure_Å": "N1 0.00 0.00 2.10; H2 0.91 -0.13 2.56; H3 -0.73 -0.54 2.58; N4 -0.36 1.41 2.09; H5 0.46 1.99 2.36; H6 -1.12 1.60 2.76; Mo(s) -0.38 -0.62 -0.09; Mo(s) -1.28 1.99 0.08; O(l) -1.91 -1.47 1.07; O(l) 1.65 3.67 1.08; O(l) -1.00 3.72 1.15"}, "run_times": ["a search for a fragment's layers with the learned potential PET-MAD (89 atoms): 1,288 s on 16 vCPUs (AMD EPYC).", "anneals by molecular dynamics, and relaxations with a learned potential, and not DFT (76 atoms): 125 s on one shared H100.", "relaxations with a learned potential, and not DFT, 2 runs (76 to 82 atoms): 1 to 2 s each on one shared H100.", "rev-vdW-DF2 relaxation of a slab in our DFT code, 9 runs (76 to 82 atoms): 40 to 226 s each on 16 vCPUs (AMD EPYC, Intel Xeon).", "rev-vdW-DF2 single point on a slab in our DFT code, with a search for lower electronic states, 3 runs (76 to 82 atoms): 17 to 282 s each on 16 vCPUs (AMD EPYC).", "a search for a fragment's poses with the learned potential PET-MAD (70 atoms): 176 s on 16 vCPUs (AMD EPYC).", "a search for a fragment's poses among spectators with the learned potential PET-MAD (82 atoms): 344 s on 16 vCPUs (Intel Xeon).", "r²SCAN+rVV10 single point on a slab in our DFT code, with a search for lower electronic states, 2 runs (76 to 82 atoms): 117 to 226 s each on 16 vCPUs (AMD EPYC, Intel Xeon).", "optB88-vdW single point on a slab in our DFT code, with a search for lower electronic states, 2 runs (76 to 82 atoms): 35 to 78 s each on 16 vCPUs (AMD EPYC, Intel Xeon).", "RPBE single point on a slab in our DFT code, with a search for lower electronic states, 2 runs (76 to 82 atoms): 31 to 56 s each on 16 vCPUs (AMD EPYC).", "rev-vdW-DF2 force constants of an adsorbate by finite differences in our DFT code (82 atoms): 573 s on 16 vCPUs (AMD EPYC)."]}